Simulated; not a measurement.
{"formula": "Rb2MgHF3", "space_group": "Immm", "property": "Bader charges", "method": {"name": "r²SCAN, with Bader's analysis of the density", "program": "our DFT code", "known_error": "In our tests on over 100 crystals, our DFT code's and VASP's mean charges of an element differed by 0.01 e in the median, and by about 0.3 e at most, in perchlorates, where our DFT code's match a calculation with all the electrons."}, "notes": ["A Bader charge is not an oxidation state: in a salt it's usually smaller, and in an alloy it also counts how the atoms share the space.", "Our own script averages the atoms' charges, and gives any maximum of the density on a bond between two like atoms of a non-metal or metalloid to those atoms.", "The remaining notes are on the crystal's structure and ground state.", "The gap in r²SCAN is typically 20 to 30% too narrow, by our tests."], "structure": {"cell": {"a": 4.046, "b": 4.07, "c": 13.83}, "sites": [["Rb", "4i", 0, 0, 0.3507], ["Mg", "2a", 0, 0, 0], ["H", "2b", 0, 0.5, 0.5], ["F", "2d", 0.5, 0, 0.5], ["F", "4i", 0, 0, 0.1445]], "relaxed_in": "r²SCAN", "starting_structure": "a calculated one from the Alexandria database"}, "values": {"mean_charges_e": {"Rb": 0.87, "Mg": 1.76, "H": -0.79, "F": -0.9}, "mean_basin_volumes_Å3": {"Rb": 24.7, "Mg": 5.0, "H": 12.1, "F": 15.6}}, "ground_state": {"method": "r²SCAN", "program": "our DFT code", "energy_above_hull_meV_per_atom": 16, "magnetic_order": "none"}, "run_times": {"this_property": ["Our DFT code, r²SCAN single point with Bader charges (7 atoms, 336 k-points): 11 s on 4 vCPUs (Intel Xeon)."]}}